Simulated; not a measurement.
{"formula": "RbKCo2Se4", "space_group": "C2", "property": "plasma frequency and Fermi velocity", "method": {"name": "r²SCAN+rVV10", "program": "The DFT code and BoltzTraP2 26.3.1", "known_error": "In our tests on 28 metals, its plasma frequencies missed the measured ones by 13% in the median and were mostly too high, most of all in the magnets Fe and FeSn, at 1.7 and 2.6 times the measured."}, "notes": ["BoltzTraP2 interpolated the bands from 413 irreducible k-points. The sums over the Fermi surface are at 300 K, without spin–orbit coupling. The plasma frequency is Drude's, unscreened. All electrons are taken to have one mean free path λ, which isn't calculated. Correlations that make electrons heavier are left out.", "These are the figures of the magnetic order that is given, and can change much with that order.", "The remaining notes are on the crystal's structure and ground state.", "Without a U, r²SCAN+rVV10 can turn an insulating sulfide or selenide with moments into a metal, as r²SCAN did GaV₄S₈ in our tests, though most such metals had no gap in HSE06 either.", "r²SCAN+rVV10 can give a metal moments that are too large, or that the real one lacks, and can choose the wrong order."], "caution": "Some of these results are doubtful; see the notes after them.", "structure": {"cell": {"a": 7.214, "b": 11.596, "c": 5.606, "beta": 113.22}, "sites": [["Rb", "2a", 0, 0, 0], ["K", "2b", 0, 0.7247, 0.5], ["Co", "2a", 0, 0.3611, 0], ["Co", "2b", 0, 0.3553, 0.5], ["Se", "4c", 0.1918, 0.4725, 0.3501], ["Se", "4c", 0.2, 0.2473, 0.8558]], "relaxed_in": "r²SCAN+rVV10", "starting_structure": "a calculated one from the Open Quantum Materials Database"}, "values": {"plasma_frequency_eV": 1.33, "rms_fermi_velocity_1e5_m_per_s": 2.41, "resistivity_times_mean_free_path_1e-16_ohm_m2": 69.8, "lowest_plasma_frequency_eV": 0.22, "highest_plasma_frequency_eV": 2.26, "resistivity_times_mean_free_path_along_best_axis_1e-16_ohm_m2": 24.6, "resistivity_times_mean_free_path_along_worst_axis_1e-16_ohm_m2": null}, "ground_state": {"method": "r²SCAN+rVV10", "program": "dft", "energy_above_hull_meV_per_atom": 48, "magnetic_order": "antiferromagnetic", "kind_of_order_is_decided_in_this_method": false}, "notes_on_the_results": {"notes": ["The plasma frequency is 2.26 eV along c, 0.38 normal to the bc plane and 0.22 along b, with a root mean square of 1.33. On their own k-mesh, these sums have 0.31 states per eV and atom at the Fermi level.", "The resistivity times λ is 24.6 × 10⁻¹⁶ Ω m² along c, 603 normal to the bc plane and 1300 along b, with a harmonic mean of 69.8. A product of over 999 isn't given as a value, since it is only rough, and the k-mesh's noise can make it far too low.", "Its free electrons move almost only along one direction. Such a metal often opens a gap by a Peierls distortion, which needs a larger cell or less symmetry than the relaxation allows.", "The remaining notes are on the crystal's structure and ground state.", "The magnetic order is undecided, since the lowest states are too close to rank with confidence."]}, "run_times": {"this_property": ["r²SCAN+rVV10 single point with band energies, 5 runs (16 atoms, 270 k-points, spin-polarised): from 2.1 min (bands at 65 k-points) to 6.3 min (bands at 320 k-points) on 16 vCPUs (Intel Xeon), summing to 21 min.", "BoltzTraP2, band interpolation and Boltzmann transport, 3 runs (16 atoms, 14 bands): from 3 s (65 irreducible k-points) to 4 s (413 irreducible k-points) on 4 vCPUs (Intel Xeon), summing to 10 s.", "Together these used 5.7 vCPU-hours."]}}